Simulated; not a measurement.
{"formula": "Ba5V3O12F", "space_group": "P6_3/m", "property": "lattice thermal conductivity", "of": {"temperature_K": 600}, "method": {"name": "the phonons' Boltzmann equation with three-phonon, four-phonon and isotope scattering, and wave-like tunnelling between branches, on forces from r²SCAN", "program": "The DFT code, phono3py 4.13 and FourPhonon 1.3, with our own scripts for the force constants", "known_error": "In our tests near 300 K, some in PBEsol, crystals that were too anharmonic for this method or had imaginary modes came out at 0.3 to 4 times the measured value."}, "notes": ["The crystal is taken as perfectly ordered, and any mixing of its elements on one kind of site, as in a solid solution, would usually lower the conductivity, and greatly if their masses differ widely.", "An element's sites are numbered in the order in which the structure lists them.", "Wavevectors q are in the reciprocal axes of the conventional cell.", "The remaining notes are on the crystal's structure and ground state.", "In our tests on thirteen oxides of pentavalent V, the gap in r²SCAN was from 13% narrower than the measured one to 30% wider, and more often wider."], "caution": "Some of these results are doubtful; see the notes after them.", "values": {"conductivity_W_per_m_K": null}, "structure": {"cell": {"a": 10.448, "c": 7.871}, "sites": [["Ba", "4f", "1/3", "2/3", 0.0006], ["Ba", "6h", 0.0151, 0.2552, 0.25], ["V", "6h", 0.4015, 0.3677, 0.25], ["O", "6h", 0.1549, 0.6739, 0.25], ["O", "6h", 0.5339, 0.1249, 0.25], ["O", "12i", 0.0918, 0.3466, 0.5765], ["F", "2a", 0, 0, 0.25]], "relaxed_in": "r²SCAN", "starting_structure": "a calculated one from the Materials Cloud three-dimensional crystals database, as copied in the data set Massive Atomic Diversity"}, "ground_state": {"method": "r²SCAN", "program": "dft", "energy_above_hull_meV_per_atom": 0, "magnetic_order": "none"}, "notes_on_the_results": {"notes": ["The conductivity isn't settled, since at 600 K the calculated widths of its phonons are on average 13.4% of their frequencies, and we trust this perturbation theory only up to 8%. Without four-phonon scattering, whose calculated rates are unsure once they are so high, the mean width would be 6.8%. The fitted force constants give no imaginary phonon.", "The solution itself came to 0.78 W/(m K), as a mean over directions. That and the figures below may be far off, and count as no values. In our tests, crystals that were too anharmonic mostly came out at 0.4 to 0.9 times their measured conductivities, but CuI at 4 times. The force constants were fitted to the forces in 34 randomly displaced supercells, with Born charges found by perturbation theory with r²SCAN.", "By direction, the solution came to 0.77 W/(m K) in the plane of a and b, and 0.79 along c.", "The heat capacity is 2.17 MJ/(m³ K). In displacements as large as classical thermal motion's, the cubic forces are 23% of the harmonic ones. The strongest bonds set that figure, which says little of a loosely held atom. Over all the modes, most of which carry little heat, the phonons' widths are on average 13.4% of their frequencies, and would be 6.8% without four-phonon scattering. Four-phonon collisions make 28% of the scattering of those that carry the heat.", "Half of the heat is carried by phonons below 33 cm⁻¹, and nine tenths below 132, in a spectrum that reaches 892 and whose widest gap runs from 423 to 790. Half is carried by free paths of over 13 nm, in modes that hold 0.33% of the heat capacity. Half is carried by phonons that are faster than 2.2 km/s, and half by those that live longer than 3.8 ps. These medians follow whichever modes still carry the heat, so more scattering can raise them.", "By frequency, in steps of 50 cm⁻¹ from zero, the shares of the heat are 78, 10, 3, 1, 0, 1, 1 and 2%, with 5% above 400. By branch, counted from the lowest at each wavevector, the first 6 carry 26, 33, 18, 2, 0 and 0%, and the other 120 together 21%.", "These are the 8 modes with the largest shares of the heat on this mesh of 125 wavevectors, each with its number of equivalent wavevectors, its frequency, speed and lifetime, and their joint share: branch 2 at q = (1/5, 0, 0), ×6, 18 cm⁻¹, 2.3 km/s, 16 ps, 11.2%; branch 3 at q = (1/5, 0, 0), ×6, 34 cm⁻¹, 4.4 km/s, 4.0 ps, 10.0%; branch 2 at q = (1/5, 0, 1/5), ×12, 28 cm⁻¹, 2.4 km/s, 6.5 ps, 9.5%; branch 1 at q = (1/5, 0, 1/5), ×12, 26 cm⁻¹, 2.1 km/s, 6.6 ps, 7.5%; branch 1 at q = (1/5, 0, 0), ×6, 17 cm⁻¹, 2.2 km/s, 11 ps, 7.0%; branch 3 at q = (0, 0, 1/5), ×2, 41 cm⁻¹, 4.4 km/s, 4.4 ps, 4.8%; branch 2 at q = (1/5, 1/5, 1/5), ×12, 38 cm⁻¹, 2.3 km/s, 2.9 ps, 3.1%; branch 1 at q = (0, 0, 1/5), ×2, 19 cm⁻¹, 2.2 km/s, 11 ps, 3.0%. The modes nearest Γ also stand for the longer waves that the mesh misses, so their shares, and those of the lowest frequencies, depend on the mesh. The four-phonon rates are sampled at random, so the lifetime and share of a mode that is scattered mostly that way can be far off.", "It would be 31% higher without four-phonon scattering, the same with one isotope of each element, and the same by relaxation times, which treat every collision as resisting the flow. Tunnelling between modes gives 55% of it, or 0.43 W/(m K), which is left out of the shares of the heat above. Our own correction for the longest sound waves, which phono3py's mesh samples poorly, gives 10% of the conductivity. In grains of 100 nm, whose walls scatter every phonon, it is 0.73 W/(m K), or 94% as much. Of the heat in those grains, tunnelling aside, half is carried below 34 cm⁻¹ and nine tenths below 173, and the lowest three branches carry 73%. With the bulk crystal's tunnelling, the conductivity within such a grain is 0.72 W/(m K) along a, 0.72 along b and 0.74 along c. Tunnelling isn't calculated again for the mean values without four-phonon scattering, with one isotope of each element and in grains, but is held at 0.43 W/(m K).", "By the fitted force constants, the lowest optical mode at Γ is 49 cm⁻¹, with 68% of its kinetic energy on Ba (48% on Ba1 and 21% on Ba2) and 24% on O (16% on O3); and the lowest mode of the waves that double the cell, at M, is 38 cm⁻¹, moving the atoms mostly along c, with 70% of its kinetic energy on Ba (39% on Ba2 and 30% on Ba1), 17% on O and 13% on V. Under 40 cm⁻¹ the fit can be off by tens of cm⁻¹, and can hide a weak instability.", "At 600 K its phonons are strongly damped. Heat then also shifts their frequencies, which is left out, and can change the value by a third or more.", "A separate calculation of its harmonic spectrum, by frozen waves, found no imaginary mode at its own wavevectors."]}, "run_times": {"this_property": ["Drawing of randomly displaced supercells: 2 s on 4 vCPUs (AMD EPYC).", "r²SCAN single point, 38 runs: from 18 s (126 atoms, 2 k-points) to 60 s (210 atoms, 2 k-points) on 16 vCPUs (AMD EPYC), summing to 20 min.", "r²SCAN DFPT permittivity and Born charges with their ground state (42 atoms, 3×3×3 k-mesh, further k-points of its own for the field's response): 34 s on 16 vCPUs (AMD EPYC).", "phono3py and FourPhonon, phonon Boltzmann transport with three-phonon scattering and randomly sampled four-phonon processes, after a fit of force constants to given forces (42 atoms, 125 three-phonon q-points): 5.0 min on 16 vCPUs (AMD EPYC).", "Together these used 6.7 vCPU-hours."]}}